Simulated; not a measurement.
{"formula": "CuHg2AlTe4", "space_group": "Pmn2_1", "property": "point defect", "of": {"defect": "Mg on Al's site"}, "method": {"name": "r²SCAN+rVV10 supercell at one k-point, searched from several starting structures in PBEsol, corrected for its size, and set against HSE06's band edges", "program": "VASP 6.6.1, with our DFT code for the band edges and the permittivity, and pydefect 0.10.1 for the correction", "known_error": "Twenty-four acceptors' levels were 0.26 eV from measured ones on average, and mostly too deep; formation energies were 0.5 eV off for Schottky and Frenkel pairs, nearly all in halides, and a like calculation of neutral oxygen vacancies was 0.8 eV off."}, "notes": ["Charges from +1 to −1 were calculated, in a supercell of 48 atoms whose images lie 10.6 Å apart. There, at one mean-value k-point, away from Γ, VASP relaxed eight defect structures with PBEsol, and then, with r²SCAN+rVV10, the best at each charge that the defect held. A relaxation stops, often at its first step in the second functional, once it is predicted to gain under 4 meV more in the first or 8 meV in the second, and that gain is counted. One that runs out of steps may have up to 50 meV left. The size correction (after Kumagai and Oba) uses a static permittivity of 13.6 to 15.5 by axis, from our DFT code's perturbation theory with r²SCAN. That functional gives this crystal a direct gap of only 0.54 eV, so the permittivity is a rough one, from a coarse k-mesh that avoids the points of high symmetry.", "Only the nearest neighbours are listed, so longer bonds may be left out.", "The remaining notes are on the crystal's structure and ground state.", "The ground state's two gaps alone don't show whether spin–orbit coupling has inverted the bands.", "r²SCAN+rVV10 puts Cu's and Ag's filled d levels too high, so such a compound's gap is typically 0.6 to 1.1 eV too narrow, and can close.", "With spin–orbit coupling a gap in r²SCAN+rVV10 is usually too narrow, unless the bands are inverted, so it needn't be nearer the real one than the gap without."], "values": {"host_band_gap_eV": 1.01, "stable_charges": [0, -1], "transition_levels": [{"charges": "0/-1", "above_valence_band_eV": 0.03, "below_conduction_band_eV": 0.98, "kind": "shallow acceptor"}], "formation_energy_with_fermi_level_at_valence_band_top_eV": {"0": 0.62, "-1": 0.66}, "formation_energy_with_fermi_level_in_mid_gap_eV": 0.15, "growth_for_these_energies": {"favours_the_defect": "most", "chemical_potentials_from_elements_at_0_K_eV": {"Mg": -1.97, "Al": -1.35}, "in_equilibrium_with": ["the phases into which the crystal would decompose, in its place", "solid CuAlTe₂ from the Materials Project", "solid Cu₅Te₄ from our own calculations", "solid MgTe from the Materials Project", "solid MgTe₂ from the Materials Project"]}}, "structure": {"cell": {"a": 8.758, "b": 7.67, "c": 7.291}, "sites": [["Cu", "2a", 0, 0.1577, 0], ["Hg", "4b", 0.2475, 0.3282, 0.4918], ["Al", "2a", 0, 0.8324, 0.4999], ["Te", "2a", 0, 0.1446, 0.6475], ["Te", "2a", 0, 0.8524, 0.1398], ["Te", "4b", 0.244, 0.3191, 0.1053]], "relaxed_in": "r²SCAN+rVV10", "starting_structure": "a calculated one from the Alexandria database"}, "ground_state": {"method": "r²SCAN+rVV10", "program": "our DFT code", "energy_above_hull_meV_per_atom": 7, "magnetic_order": "none"}, "notes_on_the_results": {"notes": ["Aligned by the mean electrostatic potential, HSE06's valence-band top lies 0.31 eV below r²SCAN+rVV10's, and its conduction-band bottom 0.18 eV above r²SCAN+rVV10's, whose gap is 0.52 eV with the supercell's settings. These values leave out spin–orbit coupling, which narrows the ground state's gap by 0.19 eV. Unless it is said below, a deep level stays put while those edges move, so its depth changes by that edge's shift.", "The level (0/−1) is shallow: no deeper state of its hole was found by a search that began in PBEsol, and a hydrogen-like model with a calculated band mass of 0.52 free-electron masses binds it by roughly 0.033 eV.", "At a charge of −1, it has 4 Te at 2.74 Å, where Al had 4 Te at 2.63 Å.", "These energies put the crystal 7 meV per atom above its competing phases of other formulas, which is within the functional's error, so it is taken as level with them, which narrows the chemical potentials' range or fixes them.", "With the Fermi level less than 0.36 eV below the conduction-band bottom its energy is below zero, so it would form until it had pushed the Fermi level back."]}, "run_times": {"this_property": ["Our DFT code, r²SCAN single point, 2 runs (16 atoms): 10 s (24 k-points) and 51 s (96 k-points) on 4 vCPUs.", "Our DFT code, r²SCAN single point with band energies, 2 runs (16 atoms): 12 s (54 k-points, bands at 4 k-points) and 19 s (48 k-points, bands at 74 k-points) on 16 vCPUs (Intel Xeon).", "Our DFT code, r²SCAN single point with band energies (16 atoms, 48 k-points, bands at 4 k-points): 52 s on 4 vCPUs (Intel Xeon Platinum 8488C).", "Our DFT code, HSE06 single point with band energies (16 atoms, 36 k-points, bands at 1 k-point): 3.7 min on 32 vCPUs (Intel Xeon).", "Our DFT code, HSE06 single point (16 atoms, 36 k-points): 1.9 min on 32 vCPUs (Intel Xeon).", "Our DFT code, r²SCAN DFPT permittivity and Born charges with their ground state (16 atoms, 3×3×3 k-mesh): 8.8 min on 16 vCPUs (AMD EPYC).", "Our DFT code, r²SCAN DFPT Γ-point phonons with their ground state (16 atoms, 3×3×3 k-mesh): 1.7 h on 16 vCPUs (AMD EPYC).", "pydefect, finite-size charge corrections, 7 runs: 2 to 3 s each on 4 vCPUs (Intel Xeon), summing to 15 s.", "Its runs, timed or not, include those on the perfect crystal, and any on an element, but not those behind its hull of competing phases."]}}